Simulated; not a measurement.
{"formula": "Cd3Se2S", "space_group": "Cc", "property": "point defect", "of": {"defect": "Se on Cd's site", "site": ["Cd", "4a", 0.0025, 0.2439, 0.5121]}, "method": {"name": "HSE06 supercell at one k-point, with the atoms held where r²SCAN+rVV10 left them after a search in PBEsol, and corrected for its size", "program": "VASP 6.6.1, with our DFT code for the band gap and the permittivities, and pydefect 0.10.1 for the correction", "known_error": "This sort of defect wasn't checked systematically, but donors' levels deeper than 0.1 eV were 0.3 eV from measured ones on average, and anion vacancies' 0.5 eV."}, "notes": ["The remaining notes are on the crystal's structure and ground state.", "The gap in r²SCAN+rVV10 is typically 20 to 30% too narrow, by our tests."], "caution": "Some of these results are doubtful; see the notes after them.", "values": {"host_band_gap_eV": 1.69, "stable_charges": [2, 1, 0], "further_charges_may_be_stable": true, "transition_levels": [{"charges": "+2/+1", "above_valence_band_eV": 0.2, "below_conduction_band_eV": 1.49}, {"charges": "+1/0", "above_valence_band_eV": 0.56, "below_conduction_band_eV": 1.13}]}, "structure": {"cell": {"a": 7.366, "b": 12.766, "c": 7.362, "beta": 109.42}, "sites": [["Cd", "4a", 0, 0.0779, 0], ["Cd", "4a", 0.0025, 0.2439, 0.5121], ["Cd", "4a", 0.0154, 0.4163, 0.0131], ["Se", "4a", 0.3802, 0.084, 0.1332], ["Se", "4a", 0.3814, 0.2524, 0.6327], ["S", "4a", 0.3809, 0.4185, 0.1338]], "relaxed_in": "r²SCAN+rVV10", "starting_structure": "a calculated one from the Alexandria database"}, "ground_state": {"method": "r²SCAN+rVV10", "program": "our DFT code", "energy_above_hull_meV_per_atom": 3, "magnetic_order": "none"}, "notes_on_the_results": {"notes": ["Charges from +4 to 0 were calculated, in a supercell of 48 atoms whose images lie 11.2 Å apart. There, at one mean-value k-point, away from Γ, VASP relaxed 19 defect structures with PBEsol, and then, with r²SCAN+rVV10, the best at each charge that the defect held. A relaxation stops, often at its first step in the second functional, once it is predicted to gain under 4 meV more in the first or 8 meV in the second, and that gain is counted. One that runs out of steps may have up to 50 meV left. The size correction (after Kumagai and Oba) uses a static permittivity of 9.6. Of three sites it is on the one that is lowest at a charge of +4, by 0.01 and 0.23 eV in PBEsol. Its other charges were started only there, and on another site its levels may differ.", "VASP then ran HSE06 on three of the defect's structures and on the perfect cell, with the atoms held. Those are the states that were stable in r²SCAN or might become so, and the hybrid hasn't tested any other charge. The valence-band top is the perfect cell's highest level, moved by r²SCAN's step from its k-point to the true top, and the gap of 1.7 eV is HSE06's by our DFT code.", "As the Fermi level rises through the gap, the defect's charge goes from +2 to +1, then 0. (+2/+1) lies 0.20 eV above the valence-band top and 1.49 eV below the conduction-band bottom. (+1/0) lies 0.56 eV above the valence-band top and 1.13 eV below the conduction-band bottom. No negative state was found to be stable in the gap.", "Counting from the valence-band top, the study from r²SCAN+rVV10's energies, in the same gap, has (+2/+1) at 0.17 eV; (+1/0) at 0.59 eV.", "At a charge of +2, it has 1 S at 2.51 Å and 3 Se at 2.54 to 2.58 Å, where Cd had 1 S at 2.54 Å and 3 Se at 2.64 Å. At a charge of +1, with one unpaired electron and 85% of the atoms' spin on two Se, it has 1 S at 2.48 Å and 3 Se at 2.55 to 3.07 Å, where Cd had 1 S at 2.54 Å and 3 Se at 2.64 Å, and lies 0.6 Å off the site. At a charge of 0, it has 3 Se at 2.57 Å, where Cd had 1 S at 2.54 Å and 3 Se at 2.64 Å (of which 1 S is now 3.40 Å away), and lies 1.0 Å off the site.", "No run was made at a negative charge, since the search stops where PBEsol shows no level of the defect's own for more electrons, so such a state isn't ruled out. That near the valence-band top, and at so high a charge, (+2/+1) may not lie in the gap at all, given the error of the correction for the cell's size.", "Places off the site weren't searched at a charge of +4, and so small an ion may lie lower at one. Only the nearest neighbours are listed, so longer bonds may be left out."]}, "run_times": {"this_property": ["Our DFT code, r²SCAN single point, 2 runs (12 atoms): 14 s (3×3×3 k-mesh) and 37 s (5×5×5 k-mesh) on 4 vCPUs (AMD EPYC).", "Our DFT code, r²SCAN single point with band energies (12 atoms, 3×3×3 k-mesh, bands at 78 k-points): 16 s on 16 vCPUs (AMD EPYC).", "Our DFT code, r²SCAN single point with band energies, 2 runs (12 atoms): 17 s (4×4×4 k-mesh, bands at 4 k-points) and 18 s (3×3×3 k-mesh, bands at 11 k-points) on 4 vCPUs (AMD EPYC).", "Our DFT code, HSE06 single point with band energies (12 atoms, 60 k-points, bands at 1 k-point): 3.4 min on 16 vCPUs (AMD EPYC).", "Our DFT code, r²SCAN DFPT Γ-point phonons, permittivity and Born charges with their ground state (12 atoms, 80 k-points, 6×6×6 k-mesh for the density and further k-points of its own for the field's response): 5.8 min on 16 vCPUs (AMD EPYC).", "pydefect, finite-size charge corrections, 18 runs: 2 to 3 s each on 4 vCPUs, summing to 44 s.", "Its runs, timed or not, include those on the perfect crystal, and the semilocal search for the defect's structures."]}}